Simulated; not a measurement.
{"formula": "YMgPt", "space_group": "Pnma", "property": "plasma frequency and Fermi velocity", "method": {"name": "r²SCAN", "program": "The DFT code and BoltzTraP2 26.3.1", "known_error": "In our tests on 28 metals, its plasma frequencies missed the measured ones by 13% in the median and were mostly too high, most of all in the magnets Fe and FeSn, at 1.7 and 2.6 times the measured."}, "notes": ["BoltzTraP2 interpolated the bands from 966 irreducible k-points. The sums over the Fermi surface are at 300 K, without spin–orbit coupling. The plasma frequency is Drude's, unscreened. All electrons are taken to have one mean free path λ, which isn't calculated. Correlations that make electrons heavier are left out."], "structure": {"cell": {"a": 7.083, "b": 4.201, "c": 8.555}, "sites": [["Y", "4c", 0.04, 0.25, 0.1761], ["Mg", "4c", 0.134, 0.25, 0.5597], ["Pt", "4c", 0.2487, 0.25, 0.8742]], "relaxed_in": "r²SCAN", "starting_structure": "a calculated one from the Alexandria database"}, "values": {"plasma_frequency_eV": 3.66, "rms_fermi_velocity_1e5_m_per_s": 4.73, "resistivity_times_mean_free_path_1e-16_ohm_m2": 18.8, "lowest_plasma_frequency_eV": 2.83, "highest_plasma_frequency_eV": 4.32, "resistivity_times_mean_free_path_along_best_axis_1e-16_ohm_m2": 12.5, "resistivity_times_mean_free_path_along_worst_axis_1e-16_ohm_m2": 33.6}, "ground_state": {"method": "r²SCAN", "program": "dft", "energy_above_hull_meV_per_atom": 0, "magnetic_order": "none"}, "notes_on_the_results": {"notes": ["The plasma frequency is 4.32 eV along b, 3.68 along a and 2.83 along c, with a root mean square of 3.66. On their own k-mesh, these sums have 0.49 states per eV and atom at the Fermi level.", "The resistivity times λ is 12.5 × 10⁻¹⁶ Ω m² along b, 20.0 along a and 33.6 along c, with a harmonic mean of 18.8."]}, "run_times": {"this_property": ["r²SCAN single point with band energies, 7 runs (12 atoms, 168 k-points): from 8 s (bands at 60 k-points) to 22 s (bands at 376 k-points) on 16 vCPUs (AMD EPYC), summing to 1.8 min.", "BoltzTraP2, band interpolation and Boltzmann transport, 4 runs (12 atoms): from 5 s (8 bands, 60 irreducible k-points) to 11 s (10 bands, 966 irreducible k-points) on 4 vCPUs (AMD EPYC), summing to 31 s.", "Together these used 31 vCPU-minutes."]}}